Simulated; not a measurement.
{"formula": "KN3", "space_group": "I4/mcm", "property": "the electronic and static permittivities, Born charges and optical vibrations at Γ", "method": {"name": "the dielectric response, starting from the crystal as relaxed in r²SCAN0", "program": "our DFT code", "run_in": "r²SCAN0", "as_run": ["Our DFT code calculated the response to a field and the vibrations at Γ by perturbation theory in r²SCAN0, for the relaxed crystal."], "by_quantity": ["birefringence: r²SCAN0, of the electrons alone, at long wavelengths; in size", "refractive index: r²SCAN0, of the electrons alone, at long wavelengths"], "in_general": "Perturbation theory gives the electronic permittivity and, except in most magnets, the Born charges. Where it can't take the ground state's functional, another stands in. Harmonic vibrations give the ions' part. Against measurements, r²SCAN's electronic permittivity was typically 5% off (HSE06's 2%), at worst 31% high or 66% low, and the top frequency 3%. Across 120 crystals, r²SCAN's static permittivity was typically 4% off below 20, and 21% above. Our DFT code gives the electrons' response and force constants. A repeat uses VASP. Our own scripts take slopes where runs give only forces or Berry phases, impose symmetry and sum rules, find the modes, and apply Gonze and Lee's formulas."}, "notes": ["Our DFT code calculated the response to a field and the vibrations at Γ by perturbation theory in r²SCAN0, for the relaxed crystal."], "structure": {"cell": {"a": 6.079, "c": 7.007}, "sites": [["K", "4a", 0, 0, 0.25], ["N", "4d", 0, 0.5, 0], ["N", "8h", 0.1352, 0.6352, 0]], "relaxed_in": "r²SCAN0", "starting_structure": "a measured one from the Crystallography Open Database"}, "values": {"electronic_permittivity": 2.41, "static_permittivity": 5.2, "refractive_index": 1.554, "birefringence": 0.217, "lowest_optical_vibration_at_Γ_in_cm⁻¹": 103, "highest_vibration_at_Γ_without_the_longitudinal_shift_in_cm⁻¹": 2170, "highest_vibration_at_Γ_with_the_longitudinal_shift_in_cm⁻¹": 2245}, "notes_on_the_results": {"notes": ["Electronic permittivity ε∞, with the ions held: 2.63 in the plane of a and b and 1.98 along c, with a mean of 2.41. Well below the gap and above the vibrations, the mean gives a refractive index of 1.554, and the birefringence is 0.217, with the lower index for a field along c.", "Born charges in e, as means over directions: K +1.19, N1 +1.41 (principal values −0.03, +0.03 and +4.22), N2 −1.30 (principal values −2.72, −0.63 and −0.55).", "Static permittivity, with the ions free and the cell held: 5.55 in the plane of a and b and 4.39 along c, with a mean of 5.16. Of the 2.75 that the ions add to the mean, 1.45 comes from the vibration at 141 cm⁻¹ (kinetic energy 63% N and 37% K), 0.80 from that at 143 cm⁻¹ (52% K and 48% N) and 0.36 from that at 171 cm⁻¹ (85% N and 15% K). The polar vibrations' mean frequency, weighted by what each adds and taken over inverse squares, is 148 cm⁻¹.", "Optical vibrations at Γ, without the longitudinal shift, in cm⁻¹: 103, 110 (×2), 141* (×2), 143*, 149, 155 (×2), 170, 171* (×2), 217, 701*, 709* (×2), 709, 1439, 1442, 2170* (×2). Those marked * are infrared-active. The lowest one's kinetic energy is 100% N, and the highest one's 100% N. With the field that a long polar wave brings, the highest frequency in any direction is 2245 cm⁻¹."]}, "run_times": {"this_calculation": ["Our DFT code, r²SCAN0 DFPT Γ-point phonons with their ground state (8 atoms, 4×4×4 k-mesh): 4.4 min on 16 vCPUs (AMD EPYC).", "Our DFT code, r²SCAN0 single point (8 atoms, 16 k-points): 3 s on 16 vCPUs (AMD EPYC).", "Our DFT code, r²SCAN0 DFPT permittivity and Born charges with their ground state (8 atoms, 16 k-points): 25 s on 16 vCPUs (AMD EPYC).", "Together these used 77 vCPU-minutes."]}}